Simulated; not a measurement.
{"property": "how strain changes a point defect's energies", "host": "fluorite-type NiSi2", "formula": "NiSi2", "defect": "Fe on a site of Ni", "symbol": "Fe_Ni", "method": "Plane-wave PAW DFT, in a supercell of 96 sites with 6×6×6 k-points, Methfessel–Paxton smearing of 0.2 eV and the defect's own symmetry, at 0 K and without vibrations, dispersion or spin–orbit coupling. It started on that site and was rattled and relaxed, and no other site was searched. PBEsol relaxed the atoms to 0.005 eV/Å without strain, and to 0.01 at each strain of the series. r²SCAN and RPBE each moved the atoms again, without strain. Each method has its own lattice and elastic constants, and its cutoff's middle is 390 eV in PBEsol, 570 eV in r²SCAN and 390 eV in RPBE. Each relaxed cell was searched for lower electronic states of that symmetry. A strained one starts from the unstrained structure and magnetic order, so another form may come lower under strain. Dipoles come from the stress less the perfect supercell's, averaged over the defect's own symmetry.", "known_error": "On about 4×4×4 k-points the main method (PBEsol, or RPBE in Fe, Co and Ni) missed 63 measured volumes of solutes and vacancies in elemental metals by just over 25% of their mean size on average, with every clear sign right, which narrowly fails a mark that was set beforehand. It was worst in iron and for both vacancies that were checked, whose contractions came out about twice the measured ones. No compound was checked. The series' departures from straight lines depend on the k-mesh, and are unsure.", "definitions": "Strain and stress are positive in tension. The conventional cell's a lies along x and its b in the plane of x and y, and tensors are listed as xx, yy, zz, yz, xz and xy. The elastic dipole is minus the formation energy's slope in the strain, with the atoms' chemical potentials fixed. The relaxation volume is that energy's slope in the pressure, where 1 Å³ is 6.24 meV/GPa. It's the crystal's change of volume at a fixed number of sites. An atom's listed neighbours are only its nearest, and may leave out bonds that are over about a tenth longer. Under biaxial strain the crystal is a film on the named plane with a free face, and under uniaxial stress a bar along the named direction with free sides, both by linear elasticity.", "notes": [], "host_crystal": {"space_group": "Fm-3m", "a_b_c_Å": {"PBEsol": [5.39, 5.39, 5.39], "r²SCAN": [5.386, 5.386, 5.386], "RPBE": [5.479, 5.479, 5.479]}, "volume_per_atom_Å3": {"PBEsol": 13.05, "r²SCAN": 13.02, "RPBE": 13.7}, "bulk_modulus_GPa": {"PBEsol": 160, "r²SCAN": 162, "RPBE": 138}, "elastic_constants_in_PBEsol_GPa": {"C11": 198, "C12": 141, "C44": 81}}, "structure_in_PBEsol": {"point_group_within_0.04_Å": "m-3m", "in_words": "One Fe has 8 Si at 2.30 Å, and lies on a site of Ni, which in the perfect crystal has 8 neighbours at a mean 2.33 Å.", "nearest_atoms_Å": ["Fe 0.00 0.00 0.00", "Si 1.33 1.33 1.33", "Si -1.33 1.33 -1.33", "Si -1.33 -1.33 1.33", "Si -1.33 -1.33 -1.33", "Si 1.33 1.33 -1.33", "Si 1.33 -1.33 1.33", "Si 1.33 -1.33 -1.33", "Si -1.33 1.33 1.33"]}, "Bader_charges_and_volumes_in_PBEsol": "Fe -0.85 e and 12.8 Å³; the perfect host's Ni -0.98 e and 13.4 Å³; the perfect host's Si +0.49 e and 12.9 Å³", "elastic_dipole_eV": {"PBEsol": [-4.7, -4.7, -4.7, 0.0, 0.0, 0.0], "r²SCAN": [-5.3, -5.3, -5.3, 0.0, 0.0, 0.0], "RPBE": [-4.5, -4.5, -4.5, 0.0, 0.0, 0.0]}, "relaxation_volume_Å3": {"PBEsol": -4.7, "r²SCAN": -5.2, "RPBE": -5.2}, "slopes_of_the_formation_energy": {"meV_per_%_of_biaxial_strain": {"(0 0 1)": {"PBEsol": 27, "r²SCAN": 32, "RPBE": 26}}, "meV_per_%_of_strain_under_uniaxial_stress": {"[1 0 0]": {"PBEsol": 8, "r²SCAN": 10, "RPBE": 8}}}, "agreement_of_the_methods": "Each of the defect's volumes and slopes has 3 methods. Of the 3 that aren't close to zero, they agree on every sign, and their range is a median 20% of the largest size.", "series_in_PBEsol": {"hydrostatic_pressure": {"volume_change_%": [-1.5, 0.0, 1.5], "pressure_GPa": [2.49, 0.0, -2.32], "defect": {"change_in_formation_energy_meV": [-72, 0, 70], "mean_distance_from_Fe_to_its_8_nearest_Si_Å": [2.29, 2.301, 2.313]}}, "biaxial_strain_on_(0 0 1)": {"strain_%": [-2.0, -1.0, 0.0, 1.0, 2.0], "stress_GPa": [-3.0, -1.44, 0.0, 1.37, 2.76], "volume_change_per_unit_strain": 0.57, "defect": {"change_in_formation_energy_meV": [-41, -22, 0, 34, 72], "mean_distance_from_Fe_to_its_8_nearest_Si_Å": [2.292, 2.297, 2.301, 2.305, 2.309]}}, "uniaxial_stress_along_[1 0 0]": {"strain_%": [-1.0, 0.0, 1.0], "stress_GPa": [-0.8, 0.0, 0.81], "volume_change_per_unit_strain": 0.17, "defect": {"change_in_formation_energy_meV": [-5, 0, 11], "mean_distance_from_Fe_to_its_8_nearest_Si_Å": [2.3, 2.301, 2.302]}}}, "run_times": ["PBEsol relaxation, in the DFT code (96 atoms): 34 s on 32 vCPUs (Intel Xeon).", "PBEsol relaxation and search for lower states of the perfect supercell, in the DFT code (96 atoms): 55 s on 16 vCPUs (AMD EPYC).", "PBEsol relaxation and search for lower states, in the DFT code (96 atoms): 62 s on 32 vCPUs (AMD EPYC).", "PBEsol relaxations and searches for lower states under strain of the perfect supercell, in the DFT code, 3 runs (96 atoms): 97 to 246 s each on 16 vCPUs (AMD EPYC).", "PBEsol relaxations and searches for lower states under strain, in the DFT code, 3 runs (96 atoms): 139 to 482 s each on 32 vCPUs (AMD EPYC, Intel Xeon).", "r²SCAN relaxation and search for lower states of the perfect supercell, in the DFT code (96 atoms): 91 s on 16 vCPUs (AMD EPYC).", "r²SCAN relaxation and search for lower states, in the DFT code (96 atoms): 179 s on 32 vCPUs (Intel Xeon).", "RPBE relaxation and search for lower states of the perfect supercell, in the DFT code (96 atoms): 55 s on 16 vCPUs (AMD EPYC).", "RPBE relaxation and search for lower states, in the DFT code (96 atoms): 68 s on 32 vCPUs (AMD EPYC)."]}